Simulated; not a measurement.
{"formula": "C19H12O2S", "space_group": "P-1", "property": "relaxed structure and formation energy", "method": {"name": "r²SCAN+rVV10", "program": "dft", "known_error": "On molecular and organic crystals with hydrogen in our tests, none with a Hubbard U, it put 14 formation energies 0.1 eV per atom below their measured enthalpies, and made volumes 5% too small, on average. Its competing phases and elements may have used any of our builds. Put on one zero, their energies agreed within 0.13 meV per atom in nine of ten, but about one magnetic run in fifty ended in another state."}, "notes": ["The hull is built from a list of measured and predicted phases of these elements, in the same method. Most of those were relaxed by a learned potential and then loosely by DFT, which in a few left the potential's cell as it was.", "The formation energy leaves out zero-point energy, which matters with so much hydrogen.", "The cohesive energy is relative to free atoms, and not to free molecules.", "An organic compound can lie far above the hull and still keep, since its bonds change only over high barriers.", "The groups are judged by their atoms' distances, and leave out bonds to metals.", "A label such as C1 counts that element's sites, in the structure's order.", "The formation energy is relative to graphite, H₂ molecules, O₂ molecules and orthorhombic S₈.", "Our list of phases has no other structure of this formula, so none was compared."], "caution": "Some of these results are doubtful; see the notes after them.", "structure": {"cell": {"a": 5.997, "b": 7.34, "c": 15.32, "alpha": 97.71, "beta": 99.57, "gamma": 95.76}, "sites": [["C", "2i", 0.0036, 0.0986, 0.2852], ["C", "2i", 0.014, 0.5398, 0.2053], ["C", "2i", 0.0252, 0.0108, 0.1317], ["C", "2i", 0.0603, 0.1812, 0.38], ["C", "2i", 0.0741, 0.3107, 0.5616], ["C", "2i", 0.0844, 0.6276, 0.2939], ["C", "2i", 0.087, 0.3827, 0.6556], ["C", "2i", 0.1285, 0.101, 0.2171], ["C", "2i", 0.127, 0.7928, 0.49], ["C", "2i", 0.1292, 0.8555, 0.5792], ["C", "2i", 0.1965, 0.0808, 0.8854], ["C", "2i", 0.2125, 0.5365, 0.8137], ["C", "2i", 0.2202, 0.9929, 0.732], ["C", "2i", 0.2421, 0.6589, 0.9782], ["C", "2i", 0.2597, 0.2786, 0.4305], ["C", "2i", 0.2641, 0.3414, 0.5204], ["C", "2i", 0.312, 0.9736, 0.6472], ["C", "2i", 0.3221, 0.083, 0.8164], ["C", "2i", 0.3518, 0.6303, 0.8968], ["H", "2i", 0.0602, 0.6688, 0.9621], ["H", "2i", 0.1205, 0.0146, 0.0776], ["H", "2i", 0.1259, 0.5307, 0.1567], ["H", "2i", 0.2534, 0.7002, 0.3199], ["H", "2i", 0.2669, 0.5411, 1.0142], ["H", "2i", 0.275, 0.8277, 0.4604], ["H", "2i", 0.2708, 0.1509, 0.9526], ["H", "2i", 0.3001, 0.1725, 0.228], ["H", "2i", 0.3287, 0.7842, 0.0218], ["H", "2i", 0.4103, 0.3028, 0.4013], ["H", "2i", 0.4217, 0.4149, 0.5604], ["H", "2i", 0.4948, 0.1534, 0.8278], ["O", "2i", 0.4428, 0.3205, 0.0982], ["O", "2i", 0.4955, 0.0434, 0.6355], ["S", "2i", 0.3369, 0.4999, 0.7199]], "relaxed_in": "r²SCAN+rVV10", "before_relaxation": {"source": "a measured one from the Crystallography Open Database", "space_group": "P-1", "cell": {"a": 6.109, "b": 7.644, "c": 15.518, "alpha": 98.76, "beta": 99.36, "gamma": 96.63}, "sites": [["C", "2i", 0.0002, 0.0972, 0.2846], ["C", "2i", 0.0094, 0.5463, 0.2095], ["C", "2i", 0.0225, 0.0094, 0.134], ["C", "2i", 0.0569, 0.1812, 0.3792], ["C", "2i", 0.0713, 0.3088, 0.5589], ["C", "2i", 0.0782, 0.6309, 0.2978], ["C", "2i", 0.0835, 0.3803, 0.6526], ["C", "2i", 0.1183, 0.0997, 0.2171], ["C", "2i", 0.1254, 0.7952, 0.4925], ["C", "2i", 0.1276, 0.8576, 0.5804], ["C", "2i", 0.1974, 0.0825, 0.8826], ["C", "2i", 0.2104, 0.5305, 0.8084], ["C", "2i", 0.2196, 0.9944, 0.7316], ["C", "2i", 0.2395, 0.651, 0.9711], ["C", "2i", 0.2501, 0.2806, 0.4286], ["C", "2i", 0.2551, 0.3435, 0.5179], ["C", "2i", 0.3076, 0.9734, 0.648], ["C", "2i", 0.3182, 0.0837, 0.8155], ["C", "2i", 0.3475, 0.6242, 0.8921], ["H", "2i", 0.094, 0.6847, 0.9545], ["H", "2i", 0.1034, 0.0088, 0.0881], ["H", "2i", 0.1025, 0.5425, 0.1676], ["H", "2i", 0.2228, 0.6897, 0.3204], ["H", "2i", 0.2245, 0.5419, 0.9945], ["H", "2i", 0.2509, 0.8209, 0.4674], ["H", "2i", 0.2612, 0.1428, 0.9394], ["H", "2i", 0.2626, 0.1623, 0.2275], ["H", "2i", 0.3302, 0.7439, 0.0155], ["H", "2i", 0.375, 0.3054, 0.403], ["H", "2i", 0.3858, 0.4111, 0.5516], ["H", "2i", 0.464, 0.1437, 0.8263], ["O", "2i", 0.4514, 0.3272, 0.1028], ["O", "2i", 0.4901, 0.0413, 0.6365], ["S", "2i", 0.3296, 0.4963, 0.7161]]}}, "values": {"formation_energy_eV_per_atom": -0.07, "energy_above_hull_meV_per_atom": 194, "cohesive_energy_eV_per_atom": 5.46, "band_gap_eV": 1.42, "gap_is_direct": false, "least_direct_gap_eV": 1.43, "density_g_per_cm3": 1.55, "volume_Å3_per_atom": 9.61, "magnetic_order": "none", "covalent_groups_of_non_metals_per_formula_unit": {"C19H12O2S": 1}, "dimensions_of_bonding": 0, "is_polar": false, "nearest_neighbours_Å": {"C–H": 1.08, "C–O": 1.22, "C–C": 1.38, "C–S": 1.73}, "neighbours": {"C1, C4, C5, C10 and C13": "3 C at 1.38 to 1.49 Å", "C2, C3, C6, C8, C9, C11, C15, C16 and C18": "1 H at 1.08 to 1.09 Å and 2 C at 1.38 to 1.41 Å (C–C–C 113 to 123°)", "C7 and C12": "2 C at 1.38 to 1.45 Å (128 to 131° apart) and 1 S at 1.73 Å", "C14": "3 H (2 at 1.09 and 1 at 1.10 Å) and 1 C at 1.50 Å", "C17 and C19": "1 O at 1.22 to 1.24 Å and 2 C at 1.44 to 1.50 Å", "H1, H2, H3, H4, H5, H6, H7, H8, H9, H10, H11 and H12": "1 C at 1.08 to 1.10 Å", "O1 and O2": "1 C at 1.22 to 1.24 Å", "S": "2 C at 1.73 Å (92° apart)"}, "lowest_mixture_of_other_formulas": [{"formula": "C", "share_of_atoms": 0.5}, {"formula": "CH4", "space_group": "I-43m", "share_of_atoms": 0.294, "formation_energy_eV_per_atom": -0.258, "structure_is_from": "the Materials Project"}, {"formula": "H2O", "space_group": "R-3", "share_of_atoms": 0.176, "formation_energy_eV_per_atom": -1.067, "structure_is_from": "the Materials Project"}, {"formula": "S", "share_of_atoms": 0.029}], "energy_above_that_mixture_meV_per_atom": 194}, "measured": ["Measured at 298 K: a = 6.109 Å, b = 7.644 Å, c = 15.518 Å, α = 98.76°, β = 99.36° and γ = 96.63° (Xu et al., RSC Adv., 2016; COD 7226203). The relaxed volume is 6.5% smaller. In the measured cell, the relaxed fractional coordinates put every atom but H within 0.12 Å of its measured place, and every H within 0.37 Å. A measured place of H is often rough, above all where it was found with X-rays, which hardly see H and put it too near the atom that it is bonded to."], "notes_on_the_results": {"notes": ["DFT reaches this structure both by itself and after a learned potential has taken the relaxation's first steps. No distortion of lower symmetry was looked for, except any that an order of spins or orbitals brings, so the crystal may be unstable against one.", "Its volume ends 7% smaller than in the measured structure from which it began. The calculation leaves out thermal and zero-point expansion.", "The strongest bonds, judged by their lengths, form separate C₁₉H₁₂O₂S groups, and the shortest contact between those is H–H at 2.17 Å. Between atoms other than H it is C–O at 3.05 Å.", "No moments survive from a start with parallel spins.", "The band gap is indirect, from the zone-boundary point k = (0, 0.5, 0) to a point near k = (0.47, −0.23, 0.35). The least direct gap lies at the zone-boundary point k = (−0.5, 0.5, 0.5). Here k is in the reciprocal axes of the conventional cell.", "In our tests on crystals of molecules, so narrow a gap in r²SCAN+rVV10 was typically 25 to 40% narrower than HSE06's, which may itself be too narrow."]}, "run_times": {"relaxation_and_ground_state": ["The learned potential PET-MAD, first guess at the structure, which DFT may not use (68 atoms): 52 s on 4 vCPUs (AMD EPYC).", "r²SCAN+rVV10 single point, 2 runs (68 atoms, 18 k-points, spin-polarised): 21 s each on 16 vCPUs.", "r²SCAN+rVV10 relaxation, 5 runs (68 atoms): from 11 s (18 k-points, 2 steps) to 46 s (18 k-points, 14 steps) on 16 vCPUs (AMD EPYC), summing to 2.1 min.", "r²SCAN+rVV10 single point with band energies, 3 runs (68 atoms, 18 k-points): from 14 s (bands at 15 k-points) to 31 s (bands at 29 k-points) on 16 vCPUs, summing to 69 s.", "Together these used 66 vCPU-minutes."]}}